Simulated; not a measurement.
{"formula": "Ti7In3", "space_group": "C2/m", "property": "electric field gradients and quadrupole couplings", "method": {"name": "r²SCAN", "program": "dft", "known_error": "In our tests on 74 crystals, none a known magnet or with a U, 83 quadrupole couplings lay typically 10% from the measured ones, but small ones can be far off, and in four salts with nearly degenerate d orbitals Fe's Mössbauer splittings were mostly 1.6 to 3 times too large."}, "notes": ["The gradients are for atoms at rest. Vzz is the tensor's principal value of largest size. A coupling is the size of eQVzz/h, for the isotope's tabulated quadrupole moment Q (Stone, IAEA, INDC(NDS)-0833, 2021). A site's number counts its element's sites in the structure's order.", "Spin–orbit coupling is left out, which can move the gradients at and beside In. In our tests it moved some heavy elements' by next to nothing, and Bi's in Bi₂Se₃ by over half.", "The gradients are those of the magnetic state, whose order, uneven filling of the orbitals or slight distortion can give a site a gradient or an asymmetry that the structure's symmetry forbids. Where it makes a site's atoms differ, the largest is given. An NQR line leaves out the hyperfine field of that order, which would split it.", "The remaining notes are on the crystal's structure and ground state.", "r²SCAN can give a metal moments that are too large, or that the real one lacks, and can choose the wrong order."], "caution": "Some of these results are doubtful; see the notes after them.", "structure": {"cell": {"a": 15.032, "b": 4.185, "c": 5.966, "beta": 99.29}, "sites": [["Ti", "2a", 0, 0, 0], ["Ti", "4i", 0.2023, 0, 0.587], ["Ti", "4i", 0.3994, 0, 0.214], ["Ti", "4i", 0.4105, 0, 0.7195], ["In", "2c", 0, 0, 0.5], ["In", "4i", 0.197, 0, 0.1023]], "relaxed_in": "r²SCAN", "starting_structure": "a calculated one from the Alexandria database"}, "values": {"sites": {"Ti1": {"Vzz_1e21_V_per_m2": -4.53, "asymmetry": 0.15, "isotope": "49Ti", "quadrupole_coupling_size_MHz": 27.0, "highest_NQR_line_MHz": 5.78}, "Ti2": {"Vzz_1e21_V_per_m2": 1.87, "asymmetry": 0.28, "isotope": "49Ti", "quadrupole_coupling_size_MHz": 11.1, "highest_NQR_line_MHz": 2.37}, "Ti3": {"Vzz_1e21_V_per_m2": -3.72, "asymmetry": 0.11, "isotope": "49Ti", "quadrupole_coupling_size_MHz": 22.2, "highest_NQR_line_MHz": 4.75}, "Ti4": {"Vzz_1e21_V_per_m2": -5.11, "asymmetry": 0.06, "isotope": "49Ti", "quadrupole_coupling_size_MHz": 30.5, "highest_NQR_line_MHz": 6.54}, "In1": {"Vzz_1e21_V_per_m2": 2.41, "asymmetry": 0.04, "Vzz_axis": "along a (towards a neighbouring Ti)", "isotope": "115In", "quadrupole_coupling_size_MHz": 45.1, "highest_NQR_line_MHz": 7.51}, "In2": {"Vzz_1e21_V_per_m2": -9.9, "asymmetry": 0.15, "Vzz_axis": "at 44° to its shortest bond (to Ti)", "isotope": "115In", "quadrupole_coupling_size_MHz": 185, "highest_NQR_line_MHz": 30.8}}}, "ground_state": {"method": "r²SCAN", "program": "dft", "energy_above_hull_meV_per_atom": 30, "magnetic_order": "antiferromagnetic"}, "notes_on_the_results": {"notes": ["By Löwdin's projections, In1's p orbital along the axis of Vzz holds 0.97 electrons, and the two across it 0.97 each on average; In2's p orbital along the axis of Vzz holds 1.04 electrons, and the two across it 0.84 each on average. These counts move charge from anions to cations, so they compare only between sites with like neighbours, and to about 0.03 electron. In our tests such counts followed large changes of a gradient, but not always those of about 10%.", "At Ti1, Ti2, Ti3 and Ti4, a coarser mesh of k-points may change the gradient by up to a quarter, or by 0.04 × 10²¹ V/m² where it is small."]}, "run_times": {"this_property": ["r²SCAN single point with electric field gradients, 2 runs (20 atoms, spin-polarised): 65 s (240 k-points) and 2.7 min (540 k-points) on 16 vCPUs (AMD EPYC).", "r²SCAN single point (20 atoms, 288 k-points, spin-polarised): 1.7 min on 16 vCPUs (AMD EPYC).", "Together these used 89 vCPU-minutes."]}}